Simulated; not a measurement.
{"formula": "CoFeTe4", "space_group": "P2/m", "property": "band gap", "method": {"name": "HSE06, without phonons or spin–orbit coupling", "program": "dft", "known_error": "In our tests HSE06 left no gap in two magnets that are measured to have one of about 1 eV or more."}, "notes": ["The calculation keeps the crystal's symmetry, so it could miss a gap that needs orbitals or charges to order, or atoms to pair.", "The remaining notes are on the crystal's structure and ground state.", "r²SCAN+rVV10 can give a metal moments that are too large, or that the real one lacks, and can choose the wrong order."], "values": {"band_gap_eV": 0.0}, "structure": {"cell": {"a": 5.559, "b": 3.798, "c": 6.665, "beta": 91.09}, "sites": [["Co", "1a", 0, 0, 0], ["Fe", "1f", 0, 0.5, 0.5], ["Te", "2m", 0.2443, 0, 0.3267], ["Te", "2n", 0.2407, 0.5, 0.8456]], "relaxed_in": "r²SCAN+rVV10", "starting_structure": "a calculated one from the Alexandria database"}, "ground_state": {"method": "r²SCAN+rVV10", "program": "dft", "energy_above_hull_meV_per_atom": 49, "band_gap_eV": 0.0, "band_gap_with_spin_orbit_eV": 0.0, "magnetic_order": "antiferromagnetic"}, "run_times": {"this_property": ["HSE06 single point with band energies (12 atoms, 50 k-points, bands at 9 k-points, spin-polarised): 9.3 min on 16 vCPUs (AMD EPYC).", "PBEsol+U single point, 6 runs (12 atoms, 12 k-points, spin-polarised): 10 to 17 s each on 4 vCPUs (Intel Xeon), summing to 93 s.", "PBEsol+U search for the lowest filling of the orbitals (12 atoms, 12 k-points, spin-polarised, light settings): 2.8 min on 4 vCPUs (Intel Xeon).", "HSE06 single point with band energies (12 atoms, 50 k-points, bands at 9 k-points, spin-polarised): 3.0 min on 16 vCPUs (AMD EPYC).", "Together these used 3.6 vCPU-hours."]}}